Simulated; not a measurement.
{"formula": "LuRuGe", "space_group": "Pnma", "property": "optical response and colour of a metal", "method": {"name": "r²SCAN", "program": "dft", "known_error": "In our tests on 21 metals, its reflectance near 633 nm missed the measured one by 4 percentage points in the median, but by 19 to 28 in copper, TiN and AuAl₂, and in an earlier test by 38 in VN."}, "notes": ["The spectrum is that of independent particles, without local fields or spin–orbit coupling. The free electrons' damping isn't calculated, but taken as 0.1 eV. The transitions between bands are smeared by 0.1 eV, and their lifetimes, which would smooth peaks and dips, are left out.", "A reflectance is a flat surface's at normal incidence, and the colour is that of its mirror reflection in daylight. They and ε are means over polarisations. The film is free-standing and has that mean ε, and the sunlight is AM1.5G. The sphere is far smaller than the wavelength, and a value for a range is a mean over photon energy.", "The lowest plasmon is taken as the first energy at which ε₁ rises through zero with an ε₂ under 2, or under 5 if that zero is sharp. The strongest peak of energy loss can lie far higher. Over 8 eV ε₁ often grazes zero, so the plasmon can be many eV wide, and another zero could have counted. Its energy hasn't been tested against measurement.", "The remaining notes are on the crystal's structure and ground state.", "A real form can lie above another if it is made at high pressure or temperature. DFT can also misrank two forms, as r²SCAN puts rutile above anatase, and hcp Co above bcc."], "values": {"unscreened_plasma_energy_of_free_electrons_eV": 3.24, "least_unscreened_plasma_energy_over_polarisations_eV": 2.22, "polarisation_of_plasmon_and_onset": "along b", "lowest_plasmon_eV": 17.65, "interband_onset_eV": null, "reflectance_percent": {"450 nm": 45, "550 nm": 48, "633 nm": 49, "650 nm": 50}, "permittivity_at_633_nm": {"ε1": 2.6, "ε2": 17}, "interband_ε2": {"0.5 eV": 45, "0.75 eV": 27, "1 eV": 22, "1.25 eV": 25, "1.5 eV": 22, "2 eV": 16, "3 eV": 13, "5 eV": 8.3}, "colour_CIELAB": {"L*": 75, "a*": -1, "b*": 2, "C*": 3}, "sunlight_absorbed_by_an_opaque_piece_percent": 48, "daylight_through_a_10_nm_film_percent": 27, "width_of_hyperbolic_range_eV": 0.0, "absorption_of_a_small_sphere_in_water_um2_per_um3": {"400 to 700 nm": 15, "700 to 1350 nm": 5.5}, "mean_interband_ε2_from_800_to_2500_nm": 26}, "structure": {"cell": {"a": 6.881, "b": 4.314, "c": 7.196}, "sites": [["Lu", "4c", 0.0082, 0.25, 0.1917], ["Ru", "4c", 0.3436, 0.25, 0.9389], ["Ge", "4c", 0.206, 0.25, 0.6087]], "relaxed_in": "r²SCAN", "starting_structure": "a measured one from the Crystallography Open Database"}, "ground_state": {"method": "r²SCAN", "program": "dft", "energy_above_hull_meV_per_atom": 33, "magnetic_order": "none"}, "notes_on_the_results": {"notes": ["The free electrons' plasma energy is 3.24 eV (2.2 along a, 4.1 along b and 3.1 along c). The plasmon is given for light polarised along b, where the crystal conducts best. That polarisation's ε₁ first rises through zero at 1.04 eV, but with an ε₂ of 18 that is too damped to count as a plasmon. The lowest zero that is sharp, or has little loss, is the plasmon at 17.65 eV.", "For light polarised along b, the ε₂ of the transitions between bands is already over 1 at 0.3 eV, the lowest energy that is looked at, so no onset is given. A clear window, in which it stays under 1 just above the plasmon, is looked for only where the plasmon lies under 5 eV.", "At 633 nm, depending on the polarisation, it reflects 44% along a, 49% along b and 53% along c, a contrast of 9 points.", "The absorption of a small sphere of it in water has no strong, clear peak between 0.5 and 5 eV, but rises to 48 μm² per μm³ by 5 eV. The sphere's plasmon needs ε₁ near −3.5 and a small ε₂.", "From 0.36 eV to 1.04 eV, ε₁ is negative for one polarisation and positive for another, and that is the widest of several such stretches. But to count as hyperbolic it has to be larger in size than ε₂ in both, and no such range is 0.05 eV wide. Within that stretch it comes nearest at 0.70 eV, where ε is 14 + 24i along a, −16 + 26i along b and −12 + 40i along c.", "The remaining notes are on the crystal's structure and ground state.", "The crystal lies 33 meV per atom above another structure of this formula, one built by analogy with a form of ScRuGe, in space group P-62m."]}, "run_times": {"this_property": ["r²SCAN single point with independent-particle optics (12 atoms, 300 k-points, 150-point k-mesh for the optics, 215 bands, k·p interpolation between the k-points): 1.9 min on 4 vCPUs (AMD EPYC)."]}}